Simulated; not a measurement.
{"formula": "YPtSn3", "space_group": "Cmmm", "property": "Mössbauer parameters", "of": {"nucleus": "119Sn"}, "method": {"name": "r²SCAN", "program": "dft", "known_error": "In our tests its isomer shifts missed 27 measured ones by 0.12 mm/s on average, and its splittings were typically a quarter off, and too large for tin(II)."}, "notes": ["The parameters are for atoms at rest. Velocities are for the γ ray of 23.87 keV. The splitting has the sign of eQVzz, for the excited level's tabulated quadrupole moment Q of −132 mb (Stone, IAEA, INDC(NDS)-0833, 2021). A site's number counts its element's sites in the structure's order.", "The isomer shift is against CaSnO₃ or SnO₂, from the density at the nucleus by a straight line that is fitted to the measured shifts of 27 sites. How well it ranks similar crystals hasn't been tested.", "Spin–orbit coupling is left out, which can move the gradients at and beside Pt and Sn. In our tests it moved some heavy elements' by next to nothing, and Bi's in Bi₂Se₃ by over half.", "Where the asymmetry is near 1, the signs and Vzz's axis say little.", "The remaining notes are on the crystal's structure and ground state.", "r²SCAN puts grey tin, the reference for Sn, about 0.1 eV per atom too far below white tin, the metal (against the real difference in Mehl et al., arXiv:2010.07168). So a metal's formation energy can be about 0.1 eV too high for each Sn atom, as our fit to measured intermetallics also finds, with a wide scatter. That changes its energy above the hull only where elemental Sn is a competing phase."], "values": {"sites": {"Sn1": {"isomer_shift_mm_per_s": 1.86, "quadrupole_splitting_mm_per_s": -1.14, "Vzz_1e21_V_per_m2": 13.7, "asymmetry": 0.09, "Vzz_axis": "along a"}, "Sn2": {"isomer_shift_mm_per_s": 1.87, "quadrupole_splitting_mm_per_s": -0.7, "Vzz_1e21_V_per_m2": 8.27, "asymmetry": 0.32, "Vzz_axis": "along c"}, "Sn3": {"isomer_shift_mm_per_s": 1.75, "quadrupole_splitting_mm_per_s": -1.1, "Vzz_1e21_V_per_m2": 11.7, "asymmetry": 0.92, "Vzz_axis": "along a"}}, "mean_isomer_shift_mm_per_s": 1.83}, "structure": {"cell": {"a": 4.585, "b": 24.437, "c": 4.434}, "sites": [["Y", "4i", 0, 0.1657, 0], ["Pt", "4j", 0, 0.3843, 0.5], ["Sn", "4i", 0, 0.4421, 0], ["Sn", "4j", 0, 0.0589, 0.5], ["Sn", "4j", 0, 0.2805, 0.5]], "relaxed_in": "r²SCAN", "starting_structure": "a guess, made by putting other elements into a known structure and scaling its cell"}, "ground_state": {"method": "r²SCAN", "program": "dft", "energy_above_hull_meV_per_atom": 123, "magnetic_order": "none"}, "notes_on_the_results": {"notes": ["By Löwdin's projections, Sn1's valence shell holds 1.39 s and 2.69 p electrons, of which the p orbital along the axis of Vzz holds 0.84 electrons, and the two across it 0.93 each on average; Sn2's valence shell holds 1.40 s and 2.70 p electrons, of which the p orbital along the axis of Vzz holds 0.87 electrons, and the two across it 0.92 each on average; Sn3's valence shell holds 1.34 s and 3.01 p electrons, of which the p orbital along the axis of Vzz holds 0.86 electrons, and the two across it 1.07 each on average. These counts move charge from anions to cations, so they compare only between sites with like neighbours, and to about 0.03 electron. In our tests such counts followed large changes of a gradient, but not always those of about 10%. In a few test crystals an s electron was worth about +3.6 mm/s of shift, and a p electron −0.4."]}, "run_times": {"this_property": ["r²SCAN single point with electric field gradients, 2 runs (10 atoms): 16 s (1,600 k-points) and 18 s (800 k-points) on 16 vCPUs.", "r²SCAN single point (10 atoms, 336 k-points): 1.8 min on 4 vCPUs (Intel Xeon).", "Together these used 16 vCPU-minutes."]}}